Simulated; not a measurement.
{"formula": "Sr2Cu2CoAlO7", "space_group": "Ima2", "property": "altermagnetism and spin splitting", "method": {"name": "r²SCAN+U (U = 3 eV on Cu and 2.3 eV on Co)", "program": "dft", "known_error": "Its classing of a given order agreed with a second analysis for all 137 antiferromagnets in our tests, and r²SCAN overstated the largest splitting by 40% in the one metal that we set against photoemission (Yang et al., arXiv:2405.12575)."}, "notes": ["In the calculated order, spins are opposed in all of the Cu–Cu pairs at 2.73 Å and in all of the Co–Co pairs at 3.33 Å. The real crystal's pattern can be another.", "The remaining notes are on the crystal's structure and ground state.", "In our tests on ten oxides and oxychlorides of divalent Cu, the gap in r²SCAN with a U missed measured ones by 0.4 eV on average, and was from 1.0 too narrow to 0.4 too wide.", "r²SCAN+U can choose the wrong magnetic order, or give one to a crystal that really has none.", "Where Cu is beyond divalent, the gap and the moments can be false: r²SCAN with a U gave both to LaCuO₃, whose films are paramagnetic metals (Wang et al., arXiv:2504.07369, 2025)."], "values": {"is_altermagnet": true, "largest_spin_moment_within_a_sphere_μB": 2.77, "wave_type": "d", "mean_splitting_in_the_top_1_eV_of_filled_states_eV": 0.029, "mean_splitting_in_the_bottom_1_eV_of_empty_states_eV": 0.006, "largest_splitting_in_those_filled_states_eV": 0.138, "is_clearly_below_other_sorts_of_order": true, "best_other_order_less_best_altermagnet_meV_per_magnetic_atom": 1.6}, "structure": {"cell": {"a": 22.619, "b": 5.338, "c": 5.288}, "sites": [["Sr", "8c", 0.1497, 0.0099, 0], ["Cu", "8c", 0.0604, 0.5006, 0.007], ["Co", "4b", 0.25, 0.561, 0.9644], ["Al", "4a", 0, 0, 0.0065], ["O", "4b", 0.25, 0.6083, 0.6057], ["O", "8c", 0.0542, 0.1781, 0.1853], ["O", "8c", 0.0549, 0.6772, 0.3303], ["O", "8c", 0.1724, 0.025, 0.515]], "relaxed_in": "r²SCAN+U (U = 3 eV on Cu and 2.3 eV on Co)", "starting_structure": "a calculated one from the Materials Project"}, "ground_state": {"method": "r²SCAN+U", "program": "dft", "energy_above_hull_meV_per_atom": 81, "magnetic_order": "antiferromagnetic"}, "notes_on_the_results": {"notes": ["It is an altermagnet, of d-wave type. No translation or inversion takes one spin's atoms to the other's, but a twofold rotation does. So the two spins' bands are split, with a sign that changes across two surfaces through Γ. Of the orders that were searched, the best that isn't an altermagnet lies 2.1 meV per Cu or Co atom higher. That compares the best order of each sort on the structure and k-points of the search's rougher runs, and so leaves out what each gains by relaxing. An order that alternates from cell to cell is no altermagnet. For each of the 4 distinct ways to double the cell, the one that is most like this order was also run, with no atom moved from this order's own relaxed structure. The lowest of those, which alternates across the (100) planes, lies 1.6 meV per Cu or Co atom higher. The energy that is given for the best other order counts the lowest of the doubled cells too.", "The splittings leave out spin–orbit coupling, and are between each band and the same band of the other spin at its k-point. A mean splitting is over a mesh of 251 k-points that is skewed to keep off the planes where symmetry allows no splitting. The largest splitting found in the top 1 eV of the filled states is 0.14 eV, between −0.69 and −0.55 eV from the valence top, at a point near k = (0.89, 0.35, 0.14). Bands are paired in order of energy, which understates a splitting where they cross. Here k is in the reciprocal axes of the conventional cell."]}, "run_times": {"this_property": ["r²SCAN+U single point with band energies (26 atoms, 147 k-points, bands at 125 k-points, spin-polarised): 82 s on 16 vCPUs (AMD EPYC).", "r²SCAN+U single point, 5 runs (spin-polarised): from 52 s to 80 s (both of those: 52 atoms, 36 k-points) on 16 vCPUs, summing to 5.3 min.", "Together these used 1.8 vCPU-hours."]}}